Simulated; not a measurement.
{"formula": "KC3O4N3", "space_group": "C2/m", "property": "point defect", "of": {"defect": "Cl on O's site", "site": ["O", "8j", 0.1917, 0.2518, 0.6901]}, "method": {"name": "r²SCAN supercell at one k-point, searched from several starting structures in PBEsol, relaxed in VASP, given its energies by single points in our DFT code, corrected for its size, and set against HSE06's band edges", "program": "VASP 6.6.1 for the supercells' structures, with our DFT code for their energies, our DFT code for the band edges and the permittivity, and pydefect 0.10.1 for the correction", "known_error": "Twenty donors' levels were 0.15 eV from measured ones on average, but the seven deeper than 0.1 eV were 0.4 off and the worst 1.4; formation energies were 0.5 eV off for Schottky and Frenkel pairs, nearly all in halides, and a like calculation of neutral oxygen vacancies was 0.8 eV off. All those tests but the oxygen vacancies' had VASP's energies for the supercells, and not our DFT code's. The cells weren't relaxed again in our DFT code, which would usually change the energies only slightly."}, "notes": ["Charges from +1 to −1 were calculated, in a supercell of 66 atoms whose images lie 9.7 Å apart. There, at one mean-value k-point, away from Γ, VASP relaxed eleven defect structures with PBEsol, and then, with r²SCAN, the best at each charge that the defect held. A relaxation stops, often at its first step in the second functional, once it is predicted to gain under 4 meV more in the first or 8 meV in the second, and that gain is counted. One that runs out of steps may have up to 50 meV left. The size correction (after Kumagai and Oba) uses a static permittivity of 4.1 to 9.9 by axis. Of two sites it is on the one that is lowest at a charge of +1, by 0.21 eV in PBEsol. Its other charges were started only there, and on another site its levels may differ.", "Only the nearest neighbours are listed, so longer bonds may be left out.", "The remaining notes are on the crystal's structure and ground state.", "The gap in r²SCAN is typically 20 to 30% too narrow, by our tests."], "caution": "Some of these results are doubtful; see the notes after them.", "structure": {"cell": {"a": 11.751, "b": 9.658, "c": 5.267, "beta": 112.05}, "sites": [["K", "4i", 0.1654, 0, 0.3703], ["C", "4g", 0, 0.4262, 0], ["C", "8j", 0.081, 0.3893, 0.8661], ["O", "8j", 0.0534, 0.1553, 0.8117], ["O", "8j", 0.1917, 0.2518, 0.6901], ["N", "4i", 0.3708, 0, 0.2082], ["N", "8j", 0.1105, 0.2586, 0.7871]], "relaxed_in": "r²SCAN", "starting_structure": "a measured one from the Crystallography Open Database"}, "values": {"host_band_gap_eV": 1.61, "stable_charges": [1, 0, -1], "further_charges_may_be_stable": true, "transition_levels": [{"charges": "+1/0", "above_valence_band_eV": null, "below_conduction_band_eV": null}, {"charges": "0/-1", "above_valence_band_eV": null, "below_conduction_band_eV": null}], "formation_energy_with_fermi_level_at_valence_band_top_eV": {"+1": 0.76, "0": null, "-1": 2.73}, "formation_energy_with_fermi_level_in_mid_gap_eV": null, "growth_for_these_energies": {"chemical_potentials_from_elements_at_0_K_eV": {"Cl": -1.64, "O": -2.05}, "in_equilibrium_with": ["the phases into which the crystal would decompose, in its place", "elemental C", "solid CO₂ from the Materials Project", "solid K₂C₂O₅ from our own calculations", "solid KCl from the Materials Project"]}, "unpaired_electrons": {"+1": 0, "0": 1, "-1": 0}}, "ground_state": {"method": "r²SCAN", "program": "our DFT code", "energy_above_hull_meV_per_atom": 700, "magnetic_order": "none"}, "notes_on_the_results": {"notes": ["Aligned by the mean electrostatic potential, HSE06's valence-band top lies 0.18 eV below r²SCAN's, and its conduction-band bottom 0.31 eV above r²SCAN's, whose gap is 1.12 eV with the supercell's settings. Unless it is said below, a deep level stays put while those edges move, so its depth changes by that edge's shift.", "The formation energies and levels are from single points in our DFT code with r²SCAN, at the same k-point, on the structures that VASP relaxed: the perfect cell's and the defect's at charges of +1, 0 and −1. The elements' energies are our DFT code's too, as the chemical potentials are. The structures, the spins, the orbitals that decide which states count and the relaxation that follows a capture are VASP's. So are r²SCAN's own gap and band edges above.", "It isn't clear whether one of its orbitals shifts with a band edge from r²SCAN to HSE06, which leaves its donor level (between 0.81 and 1.12 eV below the conduction-band bottom), its acceptor level (between 1.18 and 1.49 eV above the valence-band top) and its formation energy unsettled.", "At a charge of +1, it has 1 N at 1.78 Å, where O had 1 N at 1.24 Å, and lies 0.4 Å off the site. At a charge of 0, with one unpaired electron and 60% of the atoms' spin on two N and one O, it has 1 N at 1.79 Å, where O had 1 N at 1.24 Å, and lies 0.3 Å off the site. At a charge of −1, it has 1 N at 2.20 Å, where O had 1 N at 1.24 Å, and lies 0.5 Å off the site.", "By these energies the crystal can't form from N₂ and O₂ at 1000 K and 1 bar (−1.03 eV for N and −1.10 eV for O), so, of the growths that its competing phases allow, the one that needs the least of those gases is taken, whether or not it is the best. These energies put the crystal 696 meV per atom above its competing phases of other formulas, so it is taken as level with them, which narrows the chemical potentials' range or fixes them.", "At a charge of +1 the defect can capture an electron from the conduction-band bottom, which frees 1.12 eV. Its luminescence isn't settled, since its level (+1/0) turns on whether one of its orbitals moves with a band edge, which is in doubt, so these numbers are only for information. The atoms then move, by 2.8 amu^½ Å in mass-weighted distance, and give 0.45 eV to phonons, so the emission peaks at 0.67 eV. Of that relaxation, 0.23 eV is the correction for the cell's size, mostly for the ions' polarisation beyond it. The motion and its forces are only those within the cell. By the forces that set off that motion, the phonons' mean energy is 118 meV, and so the Huang–Rhys factor is 3.9. That makes the band 0.54 eV wide at half its height in the cold, and 0.55 eV at 300 K. The two states' parabolas cross 0.25 eV up, which is the classical barrier to capture without light. Any error in HSE06's gap passes into these energies.", "These numbers aren't settled, and are only for information. With the Fermi level at the valence-band top, the formation energy came out at 1.24 eV at a charge of 0. Counted from the valence-band top, the runs put the level (+1/0) at 0.48 eV and the level (0/−1) at 1.49 eV. In mid-gap the formation energy came out at 1.24 eV.", "No growth is in equilibrium with so unstable a crystal. Its own atoms' chemical potentials are on average 0.70 eV higher than those that are used, and one element's may be many times that, which would shift the formation energies, but not the levels. The supercell's shape and volume were held, and the strain around this Cl reaches its images, so the formation energies may be too high or too low."]}, "run_times": {"this_property": ["Our DFT code, r²SCAN single point (22 atoms, 36 k-points): 13 s on 4 vCPUs (Intel Xeon).", "Our DFT code, HSE06 single point with band energies (22 atoms, 75 k-points, bands at 4 k-points): 3.3 min on 16 vCPUs (AMD EPYC).", "Our DFT code, r²SCAN single point with band energies (22 atoms, 75 k-points, bands at 4 k-points): 16 s on 4 vCPUs (Intel Xeon).", "Our DFT code, r²SCAN DFPT Γ-point phonons, permittivity and Born charges with their ground state (22 atoms, 90 k-points, further k-points of its own for the field's response): 1.7 min on 16 vCPUs (AMD EPYC).", "pydefect, finite-size charge corrections, 11 runs: 2 s each on 4 vCPUs, summing to 22 s.", "Our DFT code, r²SCAN single point, 4 runs (66 atoms, 1 k-point): from 10 s to 67 s (spin-polarised) on 4 vCPUs (Intel Xeon), summing to 2.2 min.", "Its runs, timed or not, include those on the perfect crystal, and any on an element, but not those behind its hull of competing phases."]}}